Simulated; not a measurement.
{"formula": "AgZn7Al12", "space_group": "R-3", "property": "plasma frequency and Fermi velocity", "method": {"name": "r²SCAN", "program": "The DFT code and BoltzTraP2 26.3.1", "known_error": "In our tests on 28 metals, its plasma frequencies missed the measured ones by 13% in the median and were mostly too high, most of all in the magnets Fe and FeSn, at 1.7 and 2.6 times the measured."}, "notes": ["BoltzTraP2 interpolated the bands from 15786 irreducible k-points. The sums over the Fermi surface are at 300 K, without spin–orbit coupling. The plasma frequency is Drude's, unscreened. All electrons are taken to have one mean free path λ, which isn't calculated. Correlations that make electrons heavier are left out."], "structure": {"cell": {"a": 11.673, "c": 8.219}, "sites": [["Ag", "3a", 0, 0, 0], ["Zn", "3b", 0, 0, 0.5], ["Zn", "18f", 0.0605, 0.2427, 0.9111], ["Al", "18f", 0.054, 0.2182, 0.2455], ["Al", "18f", 0.0546, 0.2425, 0.5806]], "relaxed_in": "r²SCAN", "starting_structure": "a calculated one from the Alexandria database"}, "values": {"plasma_frequency_eV": 6.95, "rms_fermi_velocity_1e5_m_per_s": 9.01, "resistivity_times_mean_free_path_1e-16_ohm_m2": 9.83, "lowest_plasma_frequency_eV": 6.37, "highest_plasma_frequency_eV": 7.23, "resistivity_times_mean_free_path_along_best_axis_1e-16_ohm_m2": 9.32, "resistivity_times_mean_free_path_along_worst_axis_1e-16_ohm_m2": 11.0}, "ground_state": {"method": "r²SCAN", "program": "dft", "energy_above_hull_meV_per_atom": 117, "magnetic_order": "none"}, "notes_on_the_results": {"notes": ["The plasma frequency is 7.23 eV in the ab plane and 6.37 along c, with a root mean square of 6.95. On their own k-mesh, these sums have 0.37 states per eV and atom at the Fermi level.", "The resistivity times λ is 9.32 × 10⁻¹⁶ Ω m² in the ab plane and 11.0 along c, with a harmonic mean of 9.83."]}, "run_times": {"this_property": ["r²SCAN single point with band energies, 29 runs (20 atoms, 162 k-points): from 13 s (bands at 125 k-points) to 3.2 min (bands at 1,435 k-points) on 16 vCPUs, summing to 46 min.", "BoltzTraP2, band interpolation and Boltzmann transport, 5 runs (20 atoms): from 6 s (13 bands, 44 irreducible k-points) to 36 s (13 bands, 2,410 irreducible k-points) on 4 vCPUs (AMD EPYC), summing to 78 s.", "BoltzTraP2, band interpolation and Boltzmann transport, 2 runs (20 atoms, 13 bands): 2.9 min (7,516 irreducible k-points) and 17 min (15,786 irreducible k-points) on 32 vCPUs.", "Together these used 23 vCPU-hours."]}}